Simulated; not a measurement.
{"formula": "Nb3Ni2Pt3", "space_group": "Immm", "property": "Bader charges", "method": {"name": "r²SCAN, with Bader's analysis of the density", "program": "our DFT code", "known_error": "In our tests on over 100 crystals, our DFT code's and VASP's mean charges of an element differed by 0.01 e in the median, and by about 0.3 e at most, in perchlorates, where our DFT code's match a calculation with all the electrons."}, "notes": ["Sites are numbered by element in the order of the structure's list, and are given only where an element's atoms differ by 0.05 e or more.", "A Bader charge is not an oxidation state: in a salt it's usually smaller, and in an alloy it also counts how the atoms share the space.", "Our own script averages the atoms' charges, and gives any maximum of the density on a bond between two like atoms of a non-metal or metalloid to those atoms.", "Electrons between the atoms, as in an electride, count as an atom's unless the density has a maximum there.", "The values leave out spin–orbit coupling."], "structure": {"cell": {"a": 3.942, "b": 3.999, "c": 15.035}, "sites": [["Nb", "2a", 0, 0, 0], ["Nb", "4j", 0.5, 0, 0.1381], ["Ni", "4i", 0, 0, 0.2502], ["Pt", "2c", 0.5, 0.5, 0], ["Pt", "4j", 0.5, 0, 0.368]], "relaxed_in": "r²SCAN", "starting_structure": "a calculated one from the Alexandria database"}, "values": {"mean_charges_e": {"Nb": 1.24, "Ni": -0.21, "Pt": -1.1}, "charges_of_unlike_sites_e": {"Nb1": 1.12, "Nb2": 1.3}, "mean_basin_volumes_Å3": {"Nb": 12.9, "Ni": 11.8, "Pt": 18.7}}, "ground_state": {"method": "r²SCAN", "program": "our DFT code", "energy_above_hull_meV_per_atom": 80, "magnetic_order": "none"}, "run_times": {"this_property": ["Our DFT code, r²SCAN single point with Bader charges (8 atoms, 800 k-points): 67 s on 4 vCPUs (Intel Xeon)."]}}